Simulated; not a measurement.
{"formula": "BiTa3O9", "space_group": "P2_1/m", "property": "orbital make-up of the electronic states", "method": {"name": "r²SCAN, with Löwdin's projections of the states", "program": "our DFT code", "known_error": "In our tests on 61 crystals, our DFT code and VASP agreed within 0.05 eV on a centre and 1 point on a share nine times in ten, but another choice of orbitals often changes a share by 10 to 60% of itself, and typically moves a centre by 0.1 eV, or by 0.3 for an early metal's d and 0.7 for a metal's p."}, "notes": ["Our DFT code projects the states on free atoms' orbitals, made orthogonal by Löwdin's method, and our own script averages over energy, so counts and shares are approximate.", "A shell's centre is the mean energy of the middle 80% of its filled states, over all its element's atoms, and its marks are the means around their 10% and 90% points. Its count includes its share of the bonds, so a formally empty shell has one too.", "What a shell has below the lowest energy that is counted, as in the 2s bands of N, O and F, is left out, so its count can be short.", "Energies are from the valence-band top, and states are counted down to −12 eV, or −17 for Bi 6s. A shell may have gaps between its marks, so its centre is a mean and needn't be a level. Weight in a distant band can pull a mark far out, and the centre too.", "The shares of the highest filled and the lowest empty state are means over any states that are degenerate with them. Those within 0.3 eV can differ, since a flatter band nearby can outweigh that state.", "The rest of the states lies in shells that aren't named, such as most elements' outer s, or in no orbital, as between the atoms. Most metals' empty p shells aren't projected on, so their neighbours' counts and shares take in part of that weight.", "These states are calculated without spin–orbit coupling, which would split Bi 6p and Ta 5d.", "The remaining notes are on the crystal's structure and ground state.", "With spin–orbit coupling a gap in r²SCAN is usually too narrow, so it needn't be nearer the real one than the gap without."], "structure": {"cell": {"a": 5.393, "b": 7.545, "c": 8.251, "beta": 92.55}, "sites": [["Bi", "2e", 0.0413, 0.25, 0.4382], ["Ta", "2a", 0, 0, 0], ["Ta", "4f", 0.4729, 0.0062, 0.6995], ["O", "2e", 0.0871, 0.25, 0.984], ["O", "2e", 0.3517, 0.25, 0.66], ["O", "2e", 0.4349, 0.25, 0.3122], ["O", "4f", 0.1574, 0.5562, 0.7891], ["O", "4f", 0.2663, 0.5369, 0.4681], ["O", "4f", 0.3176, 0.55, 0.1228]], "relaxed_in": "r²SCAN", "starting_structure": "a calculated one from the Alexandria database"}, "values": {"filled_shells": {"Bi 6s": {"electrons_per_atom": 1.9, "centre_eV": -8.0, "lower_mark_eV": -9.7, "upper_mark_eV": -0.8}, "Bi 6p": {"electrons_per_atom": 1.1, "centre_eV": -3.87, "lower_mark_eV": -5.4, "upper_mark_eV": -1.7}, "Ta 5d": {"electrons_per_atom": 2.3, "centre_eV": -3.86, "lower_mark_eV": -5.4, "upper_mark_eV": -1.7}, "O 2p": {"electrons_per_atom": 4.9, "centre_eV": -2.56, "lower_mark_eV": -5.0, "upper_mark_eV": -0.7}}, "shares_within_0.3_eV_of_the_valence_band_top_percent": {"O 2p": 85, "Bi 6s": 11, "Ta 5d": 2, "the rest": 2}, "shares_within_0.3_eV_of_the_conduction_band_bottom_percent": {"Ta 5d": 90, "O 2p": 5, "Bi 6p": 4, "the rest": 1}, "shares_of_the_highest_filled_state_percent": {"O 2p": 82, "Bi 6s": 14, "Ta 5d": 2, "the rest": 2}, "shares_of_the_lowest_empty_state_percent": {"Ta 5d": 96, "O 2p": 2, "Bi 6p": 1, "the rest": 1}}, "ground_state": {"method": "r²SCAN", "program": "our DFT code", "energy_above_hull_meV_per_atom": 11, "magnetic_order": "none"}, "notes_on_the_results": {"notes": ["The remaining notes are on the crystal's structure and ground state.", "Without spin–orbit coupling, a wide gap in r²SCAN of an oxide of Bi is typically within about 10% of the measured edge of absorption."]}, "run_times": {"this_property": ["Our DFT code, r²SCAN single point with density of states (26 atoms, 60 k-points, 616-point k-mesh for the density of states): 53 s on 16 vCPUs (AMD EPYC)."]}}